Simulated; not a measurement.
{"formula": "Sr(NO3)2", "space_group": "Pa-3", "property": "relaxed structure and ground state", "method": {"name": "vdW-DF2", "program": "VASP 6.6.1", "in_general": "The crystal is relaxed with density functional theory in VASP, a plane-wave PAW code, using vdW-DF2, a nonlocal van der Waals functional, with spin. DFT starts from a learned potential's guess (PET-MAD or PET-OMat) where that lies near the starting structure, and from the starting structure too where the guess goes far. A few collinear magnetic orders are tried wherever a moment survives, and the relaxation keeps the starting symmetry unless such an order lowers it. All this is at 0 K, for perfectly ordered crystals, without zero-point energy, spin–orbit coupling or a Hubbard U. VASP gives the energies, forces and stresses, and our own optimiser moves the atoms and the cell, with the stress corrected for the finite cutoff."}, "structure": {"cell": {"a": 7.909}, "sites": [["Sr", "4a", 0, 0, 0], ["N", "8c", 0.3449, 0.3449, 0.3449], ["O", "24d", 0.0235, 0.7267, 0.7843]], "relaxed_in": "vdW-DF2", "starting_structure": "a measured one from the Crystallography Open Database", "before_relaxation": {"space_group": "Pa-3", "cell": {"a": 7.781}, "sites": [["Sr", "4a", 0, 0, 0], ["N", "8c", 0.3451, 0.3451, 0.3451], ["O", "24d", 0.0246, 0.7262, 0.785]]}}, "values": {"volume_Å3_per_atom": 13.74, "density_g_per_cm3": 2.84, "formation_energy_eV_per_atom": -1.132, "band_gap_eV": 3.61, "least_direct_gap_eV": 3.61, "magnetic_order": "none"}, "measured": ["Measured at an unlisted temperature: a = 7.781 Å (Nowotny and Heger, Acta Crystallographica C, 1983; COD 9011344). The relaxed volume is 5.0% larger. In the measured cell, the relaxed fractional coordinates put every atom within 0.02 Å of its measured place."], "notes_on_the_results": {"notes": ["Relaxed Sr(NO₃)₂: space group Pa-3, 36 atoms in the primitive cell, 13.74 Å³ per atom, 2.84 g/cm³", "Neighbours: Sr has 12 O (6 at 2.76 and 6 at 2.88 Å) [distorted SrO₁₂ cuboctahedron]. N has 3 O at 1.28 Å. O has 1 N at 1.28 Å and 2 Sr at 2.76 and 2.88 Å.", "Formation energy: −1.132 eV per atom, from fcc Sr (space group Fm-3m), N₂ molecules and O₂ molecules.", "Magnetism: no moments survive from a start with parallel spins.", "Band gap (vdW-DF2): 3.61 eV, direct, at Γ."]}, "run_times": {"this_calculation": ["The learned potential PET-MAD, first guess at the structure, which DFT may not use (36 atoms): 12 s on 4 vCPUs (Intel Xeon).", "VASP, vdW-DF2 single point, 2 runs (36 atoms): 2.5 min (3×3×3 k-mesh, spin-polarised, light settings) and 2.8 min (54 k-points) on 32 vCPUs (AMD EPYC).", "The learned potential PET-OMat, finite-difference Hessian to precondition DFT's relaxation (36 atoms): 13 s on 4 vCPUs (AMD EPYC).", "VASP, vdW-DF2 relaxation (36 atoms, 3×3×3 k-mesh, 3 steps): 3.8 min on 32 vCPUs (AMD EPYC).", "VASP, vdW-DF2 single point with band energies (36 atoms, 3×3×3 k-mesh, bands at 24 k-points): 3.9 min on 32 vCPUs (Intel Xeon).", "Together these used 7.0 vCPU-hours."]}}